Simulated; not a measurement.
{"formula": "Y2WCrC3", "space_group": "Cm", "property": "Bader charges", "method": {"name": "r²SCAN, with Bader's analysis of the density", "program": "our DFT code", "known_error": "In our tests on over 100 crystals, our DFT code's and VASP's mean charges of an element differed by 0.01 e in the median, and by about 0.3 e at most, in perchlorates, where our DFT code's match a calculation with all the electrons."}, "notes": ["Sites are numbered by element in the order of the structure's list, and are given only where an element's atoms differ by 0.05 e or more.", "A Bader charge is not an oxidation state: in a salt it's usually smaller, and in an alloy it also counts how the atoms share the space.", "Our own script averages the atoms' charges, and gives any maximum of the density on a bond between two like atoms of a non-metal or metalloid to those atoms.", "Electrons between the atoms, as in an electride, count as an atom's unless the density has a maximum there.", "The values leave out spin–orbit coupling.", "The remaining notes are on the crystal's structure and ground state.", "r²SCAN puts the magnetic metals Cr, Fe and Co too low in energy beside many of their compounds, so one that has been made can seem unstable, most of all where that element is among its competing phases.", "r²SCAN can give a metal moments that are too large, or that the real one lacks, and can choose the wrong order."], "values": {"mean_charges_e": {"Y": 1.73, "W": 0.94, "Cr": 1.01, "C": -1.8}, "charges_of_unlike_sites_e": {"C1": -1.75, "C2": -1.84, "C3": -1.82}, "mean_basin_volumes_Å3": {"Y": 14.6, "W": 17.3, "Cr": 10.9, "C": 14.2}}, "structure": {"cell": {"a": 10.912, "b": 3.397, "c": 5.625, "beta": 106.48}, "sites": [["Y", "2a", 0, 0, 0], ["Y", "2a", 0.2162, 0, 0.64], ["W", "2a", 0.4524, 0, 0.4389], ["Cr", "2a", 0.7608, 0, 0.2056], ["C", "2a", 0.3191, 0, 0.0892], ["C", "2a", 0.6092, 0, 0.3172], ["C", "2a", 0.8792, 0, 0.5588]], "relaxed_in": "r²SCAN", "starting_structure": "a calculated one from the Open Quantum Materials Database"}, "ground_state": {"method": "r²SCAN", "program": "our DFT code", "energy_above_hull_meV_per_atom": 40, "magnetic_order": "ferromagnetic"}, "run_times": {"this_property": ["Our DFT code, r²SCAN single point with Bader charges (7 atoms, 1,024 k-points, spin-polarised): 90 s on 16 vCPUs (Intel Xeon)."]}}